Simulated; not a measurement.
{"fragment": "SiCl2I", "formula": "SiCl2I", "face": "Ti₅Si₃(0001)", "about": "Part of a network of reactions for the thermal atomic layer deposition of Ti5Si3 on itself. The slab was cut from the crystal at rev-vdW-DF2's lattice (a = 7.444, c = 5.105 Å), and is 7.7 Å thick, with its lowest 53% of atoms held and Si and Ti outermost. In rev-vdW-DF2 it had the lowest surface energy of 13 endings of 3 low-index faces that aren't polar, each in its smallest cell, at chemical potentials midway between those of the film's equilibria with its two neighbouring solids. It's a magnet in rev-vdW-DF2, with up to 0.3 μB on an atom, and the learned potentials that proposed its structures take no spin. In rev-vdW-DF2's tests of this slab with Cl, CO and an adatom, a finer k-mesh than the energies' moved an energy of adsorption by up to 0.005 eV (0.2%), and more held layers by 0.08 eV (3.8%), where the percentages are of those energies' mean size. The moments lie in the slab's held underside, and the calculated crystal has none. They vary by a few μB a cell with the method and the k-mesh, at little cost in energy. r²SCAN+rVV10 would make the clean slab a stronger magnet, and 10 meV an atom lower than without spin, but that state isn't used.", "method": "Plane-wave PAW DFT. rev-vdW-DF2 made the structures and vibrations, from starts that learned potentials proposed, and r²SCAN+rVV10, optB88-vdW and RPBE are single points on those structures. optB88-vdW is close kin to rev-vdW-DF2, so their agreement shows little, and RPBE has no dispersion, so it binds large fragments too weakly. A star marks what is adsorbed. Each fragment is alone in its cell on a clean face, where a film that grows is crowded and rough. Energies are electronic, with no zero-point energy unless they say so. The slab is Ti54Si36, with its lowest 48 atoms held, in a cell of 1.44 nm² by 25 Å, with a dipole correction. Its k-mesh is 2×2 shifted for structures and 3×3 shifted for energies, which are extrapolated from a Gaussian smearing of 0.2 eV. Each energy had a search for lower electronic states. rev-vdW-DF2's also tested for a magnet, and the other methods have spin only where it found one. Free molecules and solids were relaxed in rev-vdW-DF2 too, in cells and meshes of their own, and each method has one cutoff for them and the slab. Atoms count as bonded within 1.22 times the sum of their covalent radii plus 0.1 Å, and hollows of different stacking aren't told apart. Wavenumbers are with the slab held still, so by the reduced mass the stretch of a bond to one of its atoms is too low, by up to about half where that atom is much the lighter.", "search": "The learned potential PET-MAD relaxed 112 starts, which were made by docking it at random sites. It then tried 64 changes to the lowest. Another learned potential relaxed 144 more starts. DFT relaxed 3 of the proposed structures.", "known_errors": ["Against 9 binding energies of H, O and small molecules on Ru, Rh and Ir, derived from measurements, the mean absolute error was 0.33 eV (29% of the mean size) in rev-vdW-DF2, 0.49 (43%) in r²SCAN+rVV10, 0.33 (29%) in optB88-vdW and 0.29 (25%) in RPBE. In rev-vdW-DF2, all of them were too strong. RPBE's error is mostly that of NH₃ and two alkanes, which it binds too weakly or not at all. In rev-vdW-DF2, 7 differences between them of over 0.2 eV (0.61 on average) were 25% off, and 100% had the right sign. So rev-vdW-DF2 missed our pass mark (0.2 eV and 25%, with differences under 50% off and 85% right in sign). Trends between faces are barely tested. No measured case had a halogen, a precursor or a large ligand, or was on Mo or a compound.", "A random 75 early fragments were searched again, about three times as hard and from another seed. In rev-vdW-DF2 that found a state over 0.1 eV lower (3% of a mean formation energy) in 6 of them, by at most 0.8 eV. The larger ones among them had had about 50 to 65 starts on PET-MAD, where later ones have 112."], "first_starts_that_became_something_else_on_PET-MAD": {"SiCl2* + I*": 26, "SiClI* + Cl*": 13, "2 Cl* + I* + Si*": 12}, "formation_energy_eV": {"reaction": "2 HCl(g) + SiH4(g) + HI(g) → SiCl2I* + 3.5 H2(g)", "rev-vdW-DF2": -5.26, "r²SCAN+rVV10": -5.41, "optB88-vdW": -5.27, "RPBE": -3.7, "range": "1.71 eV, 35% of their mean size (0.15 eV without RPBE)", "signs": "agree"}, "in_rev-vdW-DF2": {"bonded": "Cl to 1 Ti (×2); Si to 3 Ti; I to 1 Ti", "bonds_to_the_slab_Å": {"Cl1–Ti(s)": [2.63], "Si2–Ti(s)": [2.58, 2.59, 2.59], "Cl3–Ti(s)": [2.63], "I4–Ti(s)": [2.98]}, "own_bonds_Å": {"Cl1–Si2": 2.16, "Si2–Cl3": 2.17, "Si2–I4": 2.56}, "bader_charge_e": -0.92, "bader_charges_e": {"Cl1": -0.72, "Si2": 0.91, "Cl3": -0.72, "I4": -0.4}, "work_function_eV": {"clean": 4.54, "with_it": 4.56}, "d_band_centre_of_the_bonded_atoms_when_clean_eV": 0.95, "moment_of_the_cell_μB": {"clean": 2.07, "with_it": 2.45}, "largest_move_of_a_slab_atom_Å": 0.13, "wavenumbers_cm-1": "41 54 85 87 122 129 146 163 198 314 401 421", "poses_and_their_eV_above_it_on_the_structures_mesh": [["Cl to 1 Ti (×2); Si to 3 Ti; I to 1 Ti", 0.0], ["Cl to 1 Ti (×2); Si to 1 Si; I to 3 Ti", 0.4], ["Cl to 1 Ti (×2); Si to 3 Si and 4 Ti; I to 1 Ti", 0.62]], "structure_Å": "Cl1 0.00 0.00 2.53; Si2 -0.05 1.98 1.66; Cl3 1.69 2.92 2.53; I4 -2.00 3.11 2.87; Ti(s) -0.05 0.07 -0.10; Ti(s) -1.69 2.93 -0.09; Ti(s) 1.60 2.93 -0.10"}, "doubts": ["Some of these results are doubtful; see the notes after them."], "notes_on_the_results": {"doubts": ["It has no spin in r²SCAN+rVV10, which would make the slab a stronger magnet. Its energy includes rev-vdW-DF2's change with spin less the clean slab's, of -0.01 eV.", "It had the program's warning on its electronic state: unconfirmed state."]}, "run_times": ["a search for a fragment's poses with the learned potential PET-MAD (94 atoms): 487 s on 16 vCPUs (Intel Xeon).", "relaxations with a learned potential, and not DFT (94 atoms): 18 s on one shared H100.", "rev-vdW-DF2 relaxation of a slab, 4 runs (90 to 94 atoms): 360 to 1,288 s each on 16 vCPUs (AMD EPYC, Intel Xeon).", "rev-vdW-DF2 single point on a slab, with a search for lower electronic states, 5 runs (90 to 94 atoms): 38 to 9,352 s each on 16 vCPUs (AMD EPYC, Intel Xeon).", "r²SCAN+rVV10 single point on a slab, with a search for lower electronic states, 2 runs (90 to 94 atoms): 182 to 334 s each on 16 vCPUs (AMD EPYC, Intel Xeon).", "optB88-vdW single point on a slab, with a search for lower electronic states, 2 runs (90 to 94 atoms): 889 to 1,020 s each on 16 vCPUs (AMD EPYC).", "RPBE single point on a slab, with a search for lower electronic states, 2 runs (90 to 94 atoms): 1,175 to 2,983 s each on 16 vCPUs (AMD EPYC, Intel Xeon).", "rev-vdW-DF2 force constants of an adsorbate by finite differences in the DFT code (94 atoms): 887 s on 16 vCPUs (AMD EPYC)."]}